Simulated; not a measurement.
{"formula": "Rb2CdGeCl6", "space_group": "Fm-3m", "property": "orbital make-up of the electronic states", "method": {"name": "r²SCAN+rVV10, with Löwdin's projections of the states", "program": "our DFT code", "known_error": "In our tests on 61 crystals, our DFT code and VASP agreed within 0.05 eV on a centre and 1 point on a share nine times in ten, but another choice of orbitals often changes a share by 10 to 60% of itself, and typically moves a centre by 0.1 eV, or by 0.3 for an early metal's d and 0.7 for a metal's p."}, "notes": ["Our DFT code projects the states on free atoms' orbitals, made orthogonal by Löwdin's method, and our own script averages over energy, so counts and shares are approximate.", "A shell's centre is the mean energy of the middle 80% of its filled states, over all its element's atoms, and its marks are the means around their 10% and 90% points. Its count includes its share of the bonds, so a formally empty shell has one too.", "In our tests against measurement (in arXiv:1505.05245 and arXiv:2007.11150), r²SCAN put the d states of Zn and Cd 1.6 to 3.2 eV too high.", "Energies are from the valence-band top, and states are counted down to −17 eV. A shell may have gaps between its marks, so its centre is a mean and needn't be a level. Weight in a distant band can pull a mark far out, and the centre too.", "The shares of the highest filled and the lowest empty state are means over any states that are degenerate with them. Those within 0.3 eV can differ, since a flatter band nearby can outweigh that state.", "These states are calculated without spin–orbit coupling, which would split Rb 4p.", "The remaining notes are on the crystal's structure and ground state.", "The gap of a halide in r²SCAN+rVV10 is typically 25 to 35% too narrow, by our tests."], "caution": "Some of these results are doubtful; see the notes after them.", "structure": {"cell": {"a": 10.385}, "sites": [["Rb", "8c", 0.25, 0.25, 0.25], ["Cd", "4a", 0, 0, 0], ["Ge", "4b", 0.5, 0.5, 0.5], ["Cl", "24e", 0.2497, 0, 0]], "relaxed_in": "r²SCAN+rVV10", "starting_structure": "a calculated one from the Open Quantum Materials Database"}, "values": {"filled_shells": {"Rb 4p": {"electrons_per_atom": 6.0, "centre_eV": -10.29, "lower_mark_eV": -10.3, "upper_mark_eV": -10.3}, "Cd 4d": {"electrons_per_atom": 10.0, "centre_eV": -8.06, "lower_mark_eV": -8.4, "upper_mark_eV": -7.3}, "Ge 4s": {"electrons_per_atom": 1.9, "centre_eV": -5.95, "lower_mark_eV": -10.6, "upper_mark_eV": -0.4}, "Ge 4p": {"electrons_per_atom": 1.5, "centre_eV": null, "lower_mark_eV": null, "upper_mark_eV": -3.0}, "Cl 3p": {"electrons_per_atom": 5.6, "centre_eV": -2.78, "lower_mark_eV": -4.9, "upper_mark_eV": -1.9}}, "shares_within_0.3_eV_of_the_valence_band_top_percent": {"Cl 3p": 65, "Ge 4s": 28, "Cd 4d": 3, "the rest": 3}, "shares_within_0.3_eV_of_the_conduction_band_bottom_percent": {"Ge 4p": 44, "Cl 3p": 6, "the rest": 50}, "shares_of_the_highest_filled_state_percent": {"Cl 3p": 66, "Ge 4s": 27, "Cd 4d": 3, "the rest": 4}, "shares_of_the_lowest_empty_state_percent": {"Ge 4p": 45, "Cl 3p": 3, "the rest": 52}}, "ground_state": {"method": "r²SCAN+rVV10", "program": "our DFT code", "energy_above_hull_meV_per_atom": 42, "magnetic_order": "none"}, "notes_on_the_results": {"notes": ["Part of Ge 4p lies far down, among the s bands, which pull its lower mark down to −15.2 eV, and can pull its centre too, which comes out at −6.29 eV, so neither is given as a value.", "The highest energy at which Rb 4p holds most of the states is −10.24 eV, and the next band begins 1.45 eV above that.", "The rest of the states lies in shells that aren't named, such as most elements' outer s, or in no orbital, as between the atoms. At the conduction-band bottom it is so large that the named shells are a poor description. Most metals' empty p shells aren't projected on, so their neighbours' counts and shares take in part of that weight."]}, "run_times": {"this_property": ["Our DFT code, r²SCAN+rVV10 single point with density of states (10 atoms, 5×5×5 k-mesh, 10×10×10 k-mesh for the density of states): 11 s on 16 vCPUs (Intel Xeon)."]}}